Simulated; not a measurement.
{"title": "NH₂* → NH* + H*, at two neighbouring top atoms (Si–NH₂ and bare Si) on otherwise H-covered 4H-SiC(0001)", "sort": "decomposition of an adsorbed fragment", "process": "epitaxy on 4H-SiC from the vapour, or its doping, pretreatment or contamination", "equation": "NH₂* → NH* + H*", "surface": "H-covered 4H-SiC(0001): the face that ends in Si. Each dangling bond bears H, except at the reacting site. The site is two neighbouring top atoms (Si and Si), of which the first bears NH₂ and the second nothing. What it costs to uncover a site isn't counted. In the equation, * marks a group on the surface.", "series": [{"series": "decomposition of an adsorbed fragment, as the reaction changes (crystal: 4H-SiC; face: (0001); cover of the other sites: H; site: two neighbouring top atoms; other atom's group: nothing)", "what_changes": "the reaction", "here": "NH₂* → NH* + H*, at two neighbouring top atoms (Si–NH₂ and bare Si)"}, {"series": "decomposition of an adsorbed fragment, as the face changes (reaction: NH₂* → NH* + H*; crystal: 4H-SiC; cover of the other sites: H; other atom's group: nothing)", "what_changes": "the face", "here": "(0001), at two neighbouring top atoms (Si–NH₂ and bare Si)"}], "method": {"slab": "The slab has 8 atomic layers, and was built at the bulk's r²SCAN+rVV10 lattice constants. Its lowest two layers are held, as is the underside's ending of H. The top's reconstruction and cover were chosen, and weren't tested against others. For this record DFT relaxed all but the 36 held atoms of the slab's 121 (Si₄₈C₄₈H₂₄N), in a periodic cell of 10.65 by 10.65 Å at 120° (0.98 nm²) that is 25 Å high.", "dft": "Plane-wave PAW DFT in our DFT code, with a cutoff of 510 eV (around which the plane waves fade out), a 2×2 mesh of k-points shifted from Γ by 0.5 and 0.5 of a step, Gaussian smearing of 0.02 eV and a dipole correction. Structures were converged on r²SCAN+rVV10's own forces, to 0.03 eV/Å unless a doubt says otherwise, by our optimiser, in which a learned potential only chooses the next point. Each energy is then a single point with a search for lower electronic states, magnetic ones included. The values in HSE06-D3(BJ), rev-vdW-DF2, RPBE and ωB97M-V are such single points on r²SCAN+rVV10's structures, and not those methods' own minima or saddles. RPBE has no dispersion term, so can put a state that dispersion binds, as it does a large adsorbed molecule, far too high.", "search": "Paths were searched with the potential PET-MAD (PET-MAD-S 1.6, learned from r²SCAN without spin), with D3(BJ) added. From 1 choice of reacting atoms it relaxed 95 poses with the bonds half made, tried to climb from 1 of them to saddles, and drove the bonds from 10 other starts, and found 10 paths, repeats included. 2 of the lowest paths were then tried in DFT. The record gives one that runs downhill from the gas if there is one, and otherwise the lowest, preferring those without side reactions. Each saddle has a negative curvature in DFT, and was followed down on both sides. A lower path, or another reaction altogether, may exist.", "clusters": "A value “on a cluster” is the slab's in ωB97M-V, plus the named method's less ωB97M-V's on C5H16NSi3, which is cut from each structure around the reacting atoms, with H on its 13 cut bonds. A gas is its own cluster. Those runs are our DFT code's, all-electron and scalar-relativistic, with the functionals in x2c-TZVPPall with added diffuse functions, and with no counterpoise correction. CCSD(T) is on restricted Hartree–Fock orbitals, with a frozen core and frozen natural orbitals, in x2c-TZVPPall, and MP2 adds the step to x2c-QZVPPall with diffuse functions, without extrapolating. Whatever the cluster leaves out, such as most of a molecule's binding by dispersion, stays the hybrid's. As a test of the cut, the change from r²SCAN+rVV10 to ωB97M-V in the barrier differs by 0.03 eV between cluster and slab, or 1% of that value.", "zero_point_terms": "They are harmonic, from the vibrations of 11 atoms at and around the reacting bonds, with all the others held. Each is for r²SCAN+rVV10's own states, and needn't suit a method whose value is between others.", "warnings": "The optimiser's points go through the program's interface for dynamics, which can warn of a trajectory's energy whenever the search jumps to an unrelated structure. A real change of electronic state at a given structure shows against its single point, and is then listed as a doubt."}, "known_errors": ["This sort of step missed our check against measurements. Against a barrier that we estimated from the measured lifetime of SiH₃ on Si(001) and an assumed prefactor, with zero-point terms added and the lowest of our mechanisms, r²SCAN+rVV10 was 0.34 eV too low (36% of its size). On the same structures the error was 0.34 eV (37%) in HSE06-D3(BJ), 0.53 eV (56%) in rev-vdW-DF2, 0.40 eV (43%) in RPBE.", "In 94 random steps of this kind, a second search with two to four times the tries found a path more than 0.1 eV lower, or one with no barrier, in 6, where barriers averaged 1.0 eV. Six slower ones hadn't ended, and neither search can find a mechanism that wasn't among its routes.", "On our structures, mostly of non-metals, VASP's single points repeated 133 of r²SCAN+rVV10's barriers to 0.008 eV on average (1% of their mean size), and 159 reaction energies to 0.012 eV (1%). A finer k-mesh moved such values by under 0.01 eV on average (under 1%), and by 0.17 eV at most.", "Energies are electronic ones, extrapolated to no smearing, with no zero-point, thermal or entropy terms and no spin–orbit coupling. They hold for this slab and coverage, and the slab's size wasn't varied for this case."], "reacting_bonds": {"site_and_mechanism": "the group's H moves to a surface Si atom that is two bonds from its site", "bonds_to_form": ["H121–Si1"], "bonds_to_break": ["N119–H121"]}, "outcome": "One saddle was found on the path.", "values": [{"quantity": "barrier", "definition": "The energy of the saddle less that of the surface before the step.", "eV": {"r²SCAN+rVV10": 1.76, "CCSD(T) on a cluster": 1.96, "HSE06-D3(BJ)": 1.82, "rev-vdW-DF2": 1.64, "RPBE": 1.66, "ωB97M-V": 1.9}, "agreement": "The slab's 4 methods with dispersion span 0.26 eV, or 15% of r²SCAN+rVV10's value.", "zero_point_term_to_add_eV": {"r²SCAN+rVV10": -0.17}}, {"quantity": "reverse barrier", "definition": "The energy of the saddle less that of the path's end.", "eV": {"r²SCAN+rVV10": 0.72, "CCSD(T) on a cluster": 0.9, "HSE06-D3(BJ)": 0.74, "rev-vdW-DF2": 0.54, "RPBE": 0.6, "ωB97M-V": 0.9}, "agreement": "The slab's 4 methods with dispersion span 0.36 eV, or 50% of r²SCAN+rVV10's value.", "zero_point_term_to_add_eV": {"r²SCAN+rVV10": -0.04}}, {"quantity": "reaction energy", "definition": "The energy of the path's end less that of the surface before the step. It's negative where the step releases energy. The product is the minimum in which this path ends, and may not be the lowest.", "eV": {"r²SCAN+rVV10": 1.04, "CCSD(T) on a cluster": 1.05, "HSE06-D3(BJ)": 1.07, "rev-vdW-DF2": 1.1, "RPBE": 1.06, "ωB97M-V": 0.99}, "agreement": "The slab's 4 methods with dispersion agree on the sign, and span 0.11 eV, or 11% of r²SCAN+rVV10's value. RPBE, without dispersion, has the same sign as r²SCAN+rVV10.", "zero_point_term_to_add_eV": {"r²SCAN+rVV10": -0.13}}], "rate_constants": {"about": "log₁₀ of rates in s⁻¹ over one saddle at one site, by harmonic transition-state theory. Each takes its method's energies, and r²SCAN+rVV10's quantum vibrations of the atoms that the zero-point terms cover, with those under 50 cm⁻¹ raised to that. The spread is that of the methods with dispersion. It isn't the whole error, since tunnelling, other paths, anharmonic motion and the other atoms' entropy are left out. None is given where a barrier is too low for the theory, or from a molecule that the method binds by under 3kT. They haven't been checked against measurements, and aren't rates of growth or etching.", "tables": [{"of": "From the surface before the step over the saddle.", "rates": [{"celsius": 1100, "log10_per_second": {"r²SCAN+rVV10": 6.7, "CCSD(T) on a cluster": 6.0, "HSE06-D3(BJ)": 6.5, "rev-vdW-DF2": 7.1, "RPBE": 7.0, "ωB97M-V": 6.2}, "spread_in_decades": 1.1}, {"celsius": 1350, "log10_per_second": {"r²SCAN+rVV10": 7.6, "CCSD(T) on a cluster": 7.0, "HSE06-D3(BJ)": 7.4, "rev-vdW-DF2": 8.0, "RPBE": 7.9, "ωB97M-V": 7.2}, "spread_in_decades": 1.0}, {"celsius": 1600, "log10_per_second": {"r²SCAN+rVV10": 8.3, "CCSD(T) on a cluster": 7.8, "HSE06-D3(BJ)": 8.2, "rev-vdW-DF2": 8.6, "RPBE": 8.6, "ωB97M-V": 7.9}, "spread_in_decades": 0.8}]}, {"of": "Backwards from the path's end over the saddle.", "rates": [{"celsius": 1100, "log10_per_second": {"r²SCAN+rVV10": 9.9, "CCSD(T) on a cluster": 9.2, "HSE06-D3(BJ)": 9.8, "rev-vdW-DF2": 10.5, "RPBE": 10.3, "ωB97M-V": 9.2}, "spread_in_decades": 1.3}, {"celsius": 1350, "log10_per_second": {"r²SCAN+rVV10": 10.2, "CCSD(T) on a cluster": 9.7, "HSE06-D3(BJ)": 10.2, "rev-vdW-DF2": 10.8, "RPBE": 10.6, "ωB97M-V": 9.7}, "spread_in_decades": 1.1}, {"celsius": 1600, "log10_per_second": {"r²SCAN+rVV10": 10.5, "CCSD(T) on a cluster": 10.1, "HSE06-D3(BJ)": 10.5, "rev-vdW-DF2": 11.0, "RPBE": 10.9, "ωB97M-V": 10.0}, "spread_in_decades": 1.0}]}]}, "states": {"about": "All of these are r²SCAN+rVV10's, unless a key names another method. An atom's number is its place in the cell, and a bonded neighbour is any atom within about 1.3 times the sum of the covalent radii, which at a saddle can be a mere contact. Energies count from the surface before the step, with any arriving gas far away. An imaginary wavenumber is from DFT's curvature along a direction that the optimiser's model gave, so its size is a lower limit. Stiff vibrations are the harmonic ones above 1300 cm⁻¹, of the atoms around the reacting bonds alone. Atoms' moments are Hirshfeld's. A slab's gap and edges are those of the whole thin slab at its k-points, surface states and underside included, so they aren't the material's own. Those points omit Γ, so they can overstate even the slab's gap, and serve only to compare states. The dipole is the whole cell's, and is positive where its positive end is on top.", "in_order": [{"state": "the surface before the step", "is": "a minimum", "energy_eV": 0.0, "lengths_Å": {"H121–Si1": 3.57, "N119–H121": 1.01}, "stiff_vibrations_per_cm": [1573, 3559, 3647], "bonded_neighbours_Å": {"Si1": "C15 1.88, C13 1.88, C23 1.88", "N119": "H120 1.01, H121 1.01, Si5 1.71", "H121": "N119 1.01"}, "bader_charges_e": {"Si1": 2.16, "N119": -1.58, "H121": 0.4}, "moments_muB": {"cell": 1.0, "Si1": 0.59}, "gap_eV": {"r²SCAN+rVV10": 1.76, "HSE06-D3(BJ)": 2.2}, "band_edges_from_the_vacuum_eV": {"r²SCAN+rVV10": {"highest_filled": -5.02, "lowest_empty": -3.26}, "HSE06-D3(BJ)": {"highest_filled": -5.27, "lowest_empty": -3.07}}, "dipole_e_Å": -0.83}, {"state": "the path's start", "is": "a minimum", "energy_eV": 0.0, "lengths_Å": {"H121–Si1": 3.18, "N119–H121": 1.01}}, {"state": "the saddle", "is": "a saddle", "energy_eV": 1.76, "lengths_Å": {"H121–Si1": 1.67, "N119–H121": 1.63}, "angles_deg": {"N119–H121–Si1": 127}, "imaginary_wavenumber_per_cm": 1356, "stiff_vibrations_per_cm": [1445, 3497], "bonded_neighbours_Å": {"Si1": "H121 1.67, C15 1.86, C13 1.88, C23 1.90", "N119": "H120 1.02, Si5 1.74", "H121": "Si1 1.67"}, "bader_charges_e": {"Si1": 2.64, "N119": -1.34, "H121": -0.35}, "moments_muB": {"cell": 1.0, "N119": 0.51, "Si1": 0.19}, "gap_eV": {"r²SCAN+rVV10": 1.61, "HSE06-D3(BJ)": 2.34}, "dipole_e_Å": -0.98}, {"state": "the path's end", "is": "a minimum", "energy_eV": 1.04, "lengths_Å": {"H121–Si1": 1.49, "N119–H121": 3.1}, "stiff_vibrations_per_cm": [2168, 3476], "bonded_neighbours_Å": {"Si1": "H121 1.49, C23 1.88, C13 1.88, C15 1.88", "N119": "H120 1.02, Si5 1.74", "H121": "Si1 1.49"}, "bader_charges_e": {"Si1": 2.86, "N119": -1.21, "H121": -0.69}, "moments_muB": {"cell": 1.0, "N119": 0.78}, "gap_eV": {"r²SCAN+rVV10": 1.39, "HSE06-D3(BJ)": 2.25}, "dipole_e_Å": -0.98}]}, "structures": {"about": "Positions in Å of the reacting groups and the atoms that hold them, with the vacuum along +z. The slab is periodic in its plane, so two bonded atoms may be printed a cell apart. The minima and saddles are r²SCAN+rVV10's.", "the path's start": "Si1 1.78 0.00 15.21; Si5 1.76 3.08 15.27; C13 3.56 0.00 14.62; C15 0.88 1.54 14.63; C23 0.88 -1.55 14.62; N119 1.62 3.06 16.98; H120 1.84 3.87 17.54; H121 1.75 2.21 17.50", "the saddle": "Si1 1.77 0.09 15.22; Si5 1.78 2.99 15.26; C13 3.56 0.01 14.64; C15 0.85 1.54 14.52; C23 0.90 -1.51 14.68; N119 1.69 2.49 16.92; H120 2.48 2.67 17.54; H121 1.78 0.88 16.68", "the path's end": "Si1 1.78 0.00 15.25; Si5 1.78 3.08 15.24; C13 3.55 0.00 14.62; C15 0.89 1.54 14.63; C23 0.89 -1.54 14.63; N119 1.60 3.08 16.98; H120 2.44 3.06 17.55; H121 1.78 -0.01 16.74"}, "run_times": ["relaxations with the learned potential PET-MAD and D3(BJ) (121 atoms): 62 s on 8 vCPUs (AMD EPYC).", "search for the step's paths with the learned potential PET-MAD and D3(BJ) (121 atoms): 1,452 s on 16 vCPUs (AMD EPYC).", "r²SCAN+rVV10 relaxation in our DFT code, with the learned potential PET-MAD choosing the steps, 2 runs (121 atoms): 156 to 248 s each on 16 vCPUs (AMD EPYC).", "r²SCAN+rVV10 single point in our DFT code, with a search for lower electronic states, 5 runs (121 atoms): 77 to 346 s each on 16 vCPUs (AMD EPYC, Intel Xeon, Intel Xeon 6975P-C).", "r²SCAN+rVV10 search for saddles and their ends in our DFT code, with the learned potential PET-MAD choosing the steps (121 atoms): 1,178 s on 16 vCPUs (AMD EPYC).", "rev-vdW-DF2 single point in our DFT code, with a search for lower electronic states (121 atoms): 103 s on 16 vCPUs (Intel Xeon).", "RPBE single point in our DFT code, with a search for lower electronic states (121 atoms): 80 s on 16 vCPUs (AMD EPYC).", "HSE06-D3(BJ) single point in our DFT code, with a search for lower electronic states (121 atoms): 25 s on one H100.", "ωB97M-V single point in our DFT code, with a search for lower electronic states (121 atoms): 43 s on one H100.", "rev-vdW-DF2 single points on 2 structures in our DFT code, with a search for lower electronic states (121 atoms): 208 s on 16 vCPUs (Intel Xeon).", "RPBE single points on 2 structures in our DFT code, with a search for lower electronic states (121 atoms): 142 s on 16 vCPUs (Intel Xeon).", "HSE06-D3(BJ) single points on 2 structures in our DFT code, with a search for lower electronic states (121 atoms): 37 s on one H100.", "ωB97M-V single points on 2 structures in our DFT code, with a search for lower electronic states (121 atoms): 88 s on one H100.", "r²SCAN+rVV10 force constants by finite differences in our DFT code, 3 runs (121 atoms): 979 to 3,792 s each on 16 vCPUs (AMD EPYC, Intel Xeon).", "single points of a molecule or a capped cluster in HSE06-D3(BJ), ωB97M-V, r²SCAN+rVV10, in a triple-zeta basis, in our DFT code, 3 runs (25 atoms): 33 to 82 s each on 8 vCPUs (AMD EPYC, AMD EPYC 9755).", "CCSD(T) of a molecule or a capped cluster in a triple-zeta basis, with MP2 in a quadruple-zeta one, in our DFT code, 3 runs (25 atoms): 1,063 to 2,900 s each on 16 vCPUs (AMD EPYC, Intel Xeon)."]}